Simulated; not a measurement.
{"formula": "CoZn15", "space_group": "P-6m2", "property": "phonon-limited electrical resistivity", "method": {"name": "An attempt at harmonic phonons and their coupling to each spin's electrons by linear response in PBEsol, without spin–orbit coupling", "program": "dft", "known_error": "It leaves out magnons and disorder of the spins, and in our tests it gave 0.24 to 0.79 times the measured resistivities of seven magnets that are ordered at 300 K, and Fe's current a polarisation of 21%, against 77% measured in a film (arXiv:2412.20531)."}, "notes": ["It's in PBEsol since we don't run r²SCAN's linear response on magnets.", "The remaining notes are on the crystal's structure and ground state.", "r²SCAN puts the magnetic metals Cr, Fe and Co too low in energy beside many of their compounds, so one that has been made can seem unstable, most of all where that element is among its competing phases.", "r²SCAN can give a metal moments that are too large, or that the real one lacks, and can choose the wrong order."], "caution": "The crystal's structure or ground state is in some doubt; see the notes after the results.", "values": {"resistivity_300K_microohm_cm": null}, "structure": {"cell": {"a": 5.44, "c": 8.536}, "sites": [["Co", "1a", 0, 0, 0], ["Zn", "1b", 0, 0, 0.5], ["Zn", "2h", "1/3", "2/3", 0.2553], ["Zn", "3j", 0.4977, 0.5023, 0], ["Zn", "3k", 0.5022, 0.4978, 0.5], ["Zn", "6n", 0.8364, 0.1636, 0.2432]], "relaxed_in": "r²SCAN", "starting_structure": "a calculated one from the Alexandria database"}, "ground_state": {"method": "r²SCAN", "program": "dft", "energy_above_hull_meV_per_atom": 35, "magnetic_order": "ferromagnetic", "kind_of_order_is_decided_in_this_method": false}, "notes_on_the_results": {"notes": ["No value is given. PBEsol loses its moments, so the response would be of another state than the ground state's. Either state may be the real one.", "The remaining notes are on the crystal's structure and ground state.", "The magnetic order is undecided, since the lowest states are too close to rank with confidence."]}, "run_times": {"this_property": ["PBEsol single point, 3 runs (16 atoms): from 23 s (75 k-points, spin-polarised) to 67 s (486 k-points, spin-polarised) on 4 vCPUs (Intel Xeon), summing to 2.1 min.", "PBEsol relaxation (16 atoms, 245 k-points, 5 steps): 19 s on 16 vCPUs (Intel Xeon).", "Together these used 14 vCPU-minutes."]}}